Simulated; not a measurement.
{"formula": "MgFeSi4O10", "space_group": "P4/ncc", "property": "refractive index and optical absorption", "method": {"name": "r²SCAN+U by independent particles, moved to HSE06's gap, without excitons, local fields, phonons or spin–orbit coupling", "program": "dft", "known_error": "We have no test on magnets, and in our tests on 54 other crystals with direct gaps over 1.2 eV, it missed the refractive index measured below the gap by 3% on average."}, "notes": ["In a magnet one shift for all transitions is crude, and those within an ion's own shell, which colour many such crystals, are missing.", "The onsets share the error of HSE06's gap. In our tests on 44 magnetic insulators of 3d metals, HSE06 missed the measured gap, mostly an edge of absorption, by 0.7 eV on average, and was usually too wide.", "The remaining notes are on the crystal's structure and ground state.", "In our tests on oxides, the gap in r²SCAN with a U missed measured ones by 0.5 eV on average, and was about as often too wide as too narrow.", "r²SCAN+U can choose the wrong magnetic order, or give one to a crystal that really has none."], "caution": "The crystal's structure or ground state is in some doubt; see the notes after the results.", "values": {"refractive_index_at_long_wavelengths": 1.62, "electronic_permittivity": 2.61, "refractive_index_at_589_nm": 1.63, "refractive_index_at_589_nm_by_polarisation": {"across c": 1.63, "along c": 1.64}, "birefringence_at_long_wavelengths": 0.011, "birefringence_at_589_nm": 0.012, "abbe_number": 61, "onset_of_direct_absorption_at_1_per_μm_eV": 5.52, "onset_above_band_gap_eV": 1.09, "onset_of_direct_absorption_at_10_per_μm_eV": 6.32, "direct_absorption_at_589_nm_per_μm": 0, "efficiency_of_an_ideal_solar_cell_0.5_μm_thick_by_direct_absorption_percent": 0.0}, "structure": {"origin_choice": 2, "cell": {"a": 7.238, "c": 14.751}, "sites": [["Mg", "4b", 0.75, 0.25, 0], ["Fe", "4c", 0.25, 0.25, 0.0675], ["Si", "16g", 0.0107, 0.5895, 0.1446], ["O", "8f", 0.5591, 0.4409, 0.25], ["O", "16g", 0.0004, 0.1902, 0.8753], ["O", "16g", 0.0184, 0.6647, 0.4252]], "relaxed_in": "r²SCAN+U (U = 2.5 eV on Fe)", "starting_structure": "a calculated one from the Materials Project"}, "ground_state": {"method": "r²SCAN+U", "program": "dft", "energy_above_hull_meV_per_atom": 60, "magnetic_order": "ferromagnetic", "kind_of_order_is_decided_in_this_method": false}, "notes_on_the_results": {"notes": ["Every transition is moved up by 0.77 eV, which makes the least direct gap 4.50 eV, as in HSE06. The band gap in HSE06 is 4.42 eV, and without a phonon or the flip of a spin nothing is absorbed between the two.", "The transition across r²SCAN+U's least direct gap, at Γ, is forbidden or nearly so: its Kane energy 2|p|²/m is under 0.01 eV. The first transition at that point whose mean Kane energy is 1 eV or more lies 1.91 eV higher.", "Direct absorption that is under 1 per μm, but can still matter in a thick piece, begins at the least direct gap of 4.50 eV.", "Some polarisation reaches 1 per μm at 5.37 eV, and at 6.15 eV all of them do, a spread of 0.78 eV. By axis, it is first reached at 6.15 eV across c and 5.37 eV along c.", "Up to 12 eV, the mean ε₂, smoothed by 0.1 eV, has peaks of 0.47 at 6.4 eV, 0.81 at 7.2 eV and 1.6 at 9.0 eV.", "The remaining notes are on the crystal's structure and ground state.", "The magnetic order is undecided, since the lowest states are too close to rank with confidence."]}, "run_times": {"this_property": ["HSE06 single point with band energies (64 atoms, 8 k-points, bands at 3 k-points, spin-polarised): 89 s on 32 vCPUs (Intel Xeon).", "r²SCAN+U single point with independent-particle optics (64 atoms, 75 k-points, 405 bands, k·p interpolation between the k-points, spin-polarised): 4.0 min on 16 vCPUs (Intel Xeon).", "r²SCAN+U single point with independent-particle optics (64 atoms, 75 k-points, 1 k-point for the optics, 123 empty bands, spin-polarised): 64 s on 16 vCPUs (AMD EPYC).", "Together these used 2.1 vCPU-hours."]}}